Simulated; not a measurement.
{"formula": "MgZrPdAu", "space_group": "F-43m", "property": "plasma frequency and Fermi velocity", "method": {"name": "r²SCAN", "program": "The DFT code and BoltzTraP2 26.3.1", "known_error": "In our tests on 28 metals, its plasma frequencies missed the measured ones by 13% in the median and were mostly too high, most of all in the magnets Fe and FeSn, at 1.7 and 2.6 times the measured."}, "notes": ["BoltzTraP2 interpolated the bands from 256 irreducible k-points. The sums over the Fermi surface are at 300 K, without spin–orbit coupling. The plasma frequency is Drude's, unscreened. All electrons are taken to have one mean free path λ, which isn't calculated. Correlations that make electrons heavier are left out."], "values": {"plasma_frequency_eV": 5.46, "rms_fermi_velocity_1e5_m_per_s": 5.89, "resistivity_times_mean_free_path_1e-16_ohm_m2": 10.2}, "structure": {"cell": {"a": 6.606}, "sites": [["Mg", "4a", 0, 0, 0], ["Zr", "4b", 0.5, 0.5, 0.5], ["Pd", "4c", 0.25, 0.25, 0.25], ["Au", "4d", 0.75, 0.75, 0.75]], "relaxed_in": "r²SCAN", "starting_structure": "a calculated one from the Open Quantum Materials Database"}, "ground_state": {"method": "r²SCAN", "program": "dft", "energy_above_hull_meV_per_atom": 8, "magnetic_order": "none"}, "notes_on_the_results": {"notes": ["On their own k-mesh, these sums have 0.59 states per eV and atom at the Fermi level."]}, "run_times": {"this_property": ["r²SCAN single point with band energies, 5 runs (4 atoms, 9×9×9 k-mesh): from 8 s (bands at 45 k-points) to 21 s (bands at 320 k-points) on 4 vCPUs (AMD EPYC), summing to 68 s.", "BoltzTraP2, band interpolation and Boltzmann transport, 3 runs (4 atoms, 3 bands): from 7 s (45 irreducible k-points) to 9 s (104 irreducible k-points) on 4 vCPUs (AMD EPYC), summing to 23 s.", "Together these used 6.1 vCPU-minutes."]}}